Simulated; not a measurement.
{"formula": "SrZnAsH", "space_group": "P4/nmm", "property": "spin–orbit splittings at the band edges", "method": {"name": "r²SCAN with spin–orbit coupling", "program": "dft", "known_error": "In our tests on 11 semiconductors with no atom heavier than tellurium, r²SCAN's split-off energies were typically 5% under the measured ones (in Carrier and Wei, arXiv:cond-mat/0403409), while its gaps are usually too narrow, and its spin splittings have had only one test against measurement (Sakano et al., arXiv:1205.3005)."}, "notes": ["The bands, and so the gap, were made self-consistent with spin–orbit coupling, with no atom moved.", "The crystal has an inversion, which with time reversal keeps every level twofold, so no band's spins are split."], "values": {"r²SCAN_gap_without_the_coupling_eV": 0.97, "r²SCAN_gap_with_the_coupling_eV": 0.89, "valence_top_at": "Z", "conduction_bottom_at": "Z", "valence_split_off_energy_eV": 0.26, "valence_spin_splitting_meV": 0, "valence_spin_splitting_coefficient_α_eV_Å": 0, "conduction_spin_splitting_meV": 0, "conduction_spin_splitting_coefficient_α_eV_Å": 0}, "structure": {"origin_choice": 2, "cell": {"a": 4.105, "c": 8.965}, "sites": [["Sr", "2c", 0.25, 0.25, 0.3462], ["Zn", "2a", 0.75, 0.25, 0], ["As", "2c", 0.25, 0.25, 0.8287], ["H", "2b", 0.75, 0.25, 0.5]], "relaxed_in": "r²SCAN", "starting_structure": "a calculated one, made by putting other elements into a structure from the Materials Project or the Crystallography Open Database and relaxing it with the learned potential PET-OMat"}, "ground_state": {"method": "r²SCAN", "program": "dft", "energy_above_hull_meV_per_atom": 64, "magnetic_order": "none"}, "notes_on_the_results": {"notes": ["Without the coupling, the valence edge at Z has three levels within 113 meV. With it, the second pair of levels there lies 70 meV lower than the first, and the third 312 meV lower. That fits one threefold level which the crystal field has split, with a split-off energy of 259 meV, though the levels' orbitals weren't examined.", "Without the coupling, the conduction edge isn't a threefold level that lies clear of the other bands, so it gets no split-off energy.", "The remaining notes are on the crystal's structure and ground state.", "The crystal lies 64 meV per atom above another structure of this formula, one from Alexandria in space group P3m1.", "At its size, the gap in r²SCAN is typically 20 to 40% too narrow, by our tests, and can be under half the real one."]}, "run_times": {"this_property": ["r²SCAN+SOC single point with band energies (8 atoms, 64 k-points, with a search for the band edges over many further k-points): 9 s on 16 vCPUs (Intel Xeon)."]}}